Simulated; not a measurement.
{"material": "amorphous Sr₀.₇Al₀.₃O₁.₁₅ on GaN", "family": "amorphous insulators on GaN and silicon carbide", "design": {"channel": "GaN", "host": "Sr", "guest": "Al", "share": 0.3, "nitrogen": 0}, "what": "one cell of amorphous Sr₀.₇Al₀.₃O₁.₁₅", "formula": "Al16Sr37O61", "method": "Quenched from the melt with the learned potential PET-MAD, which also gave the vibrations, and relaxed with its cell in r²SCAN (our DFT code). The gap with vibrations is from one snapshot, so its difference from the gap at rest is noisy. A gap is at Γ. It passes over one filled level for every 20 anions, and up to as many empty ones that are spread over fewer than ten atoms. Our DFT code is version 0.2.0, and VASP is version 6.6.1, in our patched build r10. PET-MAD gives forces in two ways, as the gradient of its energy and by a quicker direct prediction, which needn't agree with it. This cell was quenched with the gradient, and the glasses in the method's own check against measurements with the direct forces. The optical permittivity is from r²SCAN in VASP.", "check_against_measurements": {"summary": "Barriers for holes were compared with 18 photoemission values from three groups, mostly of simple oxides on GaN. A change of insulator within one group's values was 0.63 eV off, against 1.03 eV for predicting no change, but among the metal oxides alone it was hardly better than predicting no change. Barriers for electrons failed the same check (1.6 eV off, no better than no change), and oxynitrides, the interface's own dipole and the other properties are unchecked.", "properties": {"barrier for holes": {"bar": "missed, with an error in a change of 0.63 eV, where 0.5 was allowed and predicting no change gives 1.03", "least_change_taken_as_resolved": "0.65 eV"}}, "failed": {"barrier for electrons": "an error in a change of 1.63 eV, against a bar of 0.50 and 1.60 for predicting no change"}}, "known_limit": "Against 12 measured cases on GaN and SiC, ten of this method's conduction edges were within about 0.8 eV, as often high as low. MgO's was about 3 eV too low, and that of an oxide of Al and Ti 1.5 eV too high. So a change in the barrier for electrons between insulators was no better than predicting none.", "caveats": ["By our own rule, a cell is partly crystallised if its cations' strongest Bragg peak is over half a perfect crystal's. Glassy ones have 0.15 to 0.4 of it, and some lie between.", "The hybrid's gaps of these glasses can miss those of real films by about 2 eV either way. Silica's is 9.9 eV against a measured 8.9 (Afanas'ev and Stesmans, 2000), and MgO's barriers on GaN are 2.3 eV for holes and 0.1 for electrons, against a measured 1.2 and 2.8 (Supardan and colleagues, 2019)."], "quench_ps": 13.8, "partly_crystallised": false, "density_g_cm3": 4.15, "optical_permittivity_zz": 3.082, "gap_ev": {"r2scan": 3.48, "hse06": 4.426, "dielectric_dependent_pbe0": 5.815, "dielectric_dependent_pbe0_with_vibrations": 5.431}, "cations": {"Al": {"anions_around": 4.0, "median_bond_angstrom": 1.769}, "Sr": {"anions_around": 5.919, "median_bond_angstrom": 2.551}}, "largest_force_left_ev_angstrom": 0.023, "structure_from_learned_potential": {"lattice_angstrom": [[12.473, 0.0, 0.0], [0.0, 12.473, 0.0], [0.0, 0.0, 12.473]], "sites_fractional": [["O", 0.4461, 0.615, 0.3403], ["O", 0.67, 0.3543, 0.6881], ["O", 0.274, 0.6786, 0.9992], ["Sr", 0.5015, 0.433, 0.3653], ["O", 0.7074, 0.932, 0.0316], ["Sr", 0.6473, 0.9206, 0.8456], ["Sr", 0.8731, 0.8303, 0.9912], ["Sr", 0.4137, 0.1983, 0.4618], ["Sr", 0.419, 0.5725, 0.9135], ["Sr", 0.4161, 0.0509, 0.2183], ["Sr", 0.0342, 0.3707, 0.8413], ["O", 0.9388, 0.3007, 0.511], ["O", 0.9306, 0.8404, 0.6378], ["O", 0.1726, 0.2408, 0.54], ["O", 0.4077, 0.6464, 0.7311], ["Sr", 0.6275, 0.9564, 0.4733], ["Al", 0.7584, 0.0153, 0.1302], ["Sr", 0.3478, 0.4556, 0.6616], ["O", 0.9959, 0.657, 0.5377], ["Sr", 0.8743, 0.9893, 0.3535], ["O", 0.8943, 0.4322, 0.9711], ["Al", 0.7757, 0.4293, 0.3468], ["Al", 0.8134, 0.9222, 0.6437], ["Sr", 0.7302, 0.1622, 0.6597], ["O", 0.7289, 0.568, 0.6199], ["O", 0.6082, 0.76, 0.4348], ["O", 0.2046, 0.3128, 0.7625], ["Sr", 0.3384, 0.6681, 0.1811], ["Al", 0.6499, 0.1884, 0.9996], ["Sr", 0.199, 0.1181, 0.0194], ["O", 0.3257, 0.0455, 0.3935], ["O", 0.8587, 0.3199, 0.2994], ["Al", 0.0858, 0.576, 0.6125], ["O", 0.5327, 0.7607, 0.9638], ["O", 0.9296, 0.8093, 0.3936], ["O", 0.6996, 0.6757, 0.0904], ["Sr", 0.1074, 0.5842, 0.0061], ["O", 0.1878, 0.69, 0.3095], ["Al", 0.2879, 0.3199, 0.879], ["O", 0.2768, 0.1976, 0.173], ["O", 0.9805, 0.7057, 0.0819], ["Al", 0.0004, 0.7989, 0.5161], ["O", 0.7132, 0.4071, 0.4706], ["O", 0.0549, 0.4834, 0.1624], ["O", 0.3512, 0.9904, 0.0295], ["Sr", 0.7249, 0.3958, 0.8806], ["Sr", 0.001, 0.1415, 0.5885], ["Al", 0.9641, 0.2707, 0.3806], ["Al", 0.3207, 0.7261, 0.6556], ["O", 0.7022, 0.8353, 0.6384], ["O", 0.8482, 0.5481, 0.3287], ["O", 0.0106, 0.532, 0.7233], ["Sr", 0.511, 0.2459, 0.7697], ["O", 0.749, 0.7397, 0.8691], ["Sr", 0.5909, 0.5044, 0.1124], ["Sr", 0.4361, 0.2897, 0.1016], ["O", 0.6256, 0.3216, 0.0393], ["O", 0.7612, 0.1476, 0.0793], ["Sr", 0.2649, 0.8688, 0.4096], ["Sr", 0.1123, 0.9121, 0.7192], ["O", 0.6934, 0.0091, 0.2571], ["O", 0.1978, 0.3627, 0.9782], ["Sr", 0.3862, 0.0159, 0.6644], ["Sr", 0.8831, 0.1187, 0.892], ["Sr", 0.3571, 0.8329, 0.9139], ["Al", 0.2281, 0.2113, 0.6672], ["Sr", 0.9473, 0.3216, 0.1182], ["O", 0.8908, 0.9664, 0.1526], ["O", 0.3895, 0.7512, 0.5201], ["O", 0.4979, 0.2326, 0.2883], ["O", 0.1115, 0.9858, 0.1783], ["Sr", 0.8719, 0.4089, 0.6314], ["O", 0.397, 0.398, 0.8371], ["Al", 0.4304, 0.0753, 0.9519], ["O", 0.6163, 0.5502, 0.9222], ["Sr", 0.1651, 0.1233, 0.3117], ["O", 0.4715, 0.0125, 0.8347], ["O", 0.3667, 0.2163, 0.6509], ["Sr", 0.05, 0.8056, 0.2258], ["O", 0.1253, 0.4759, 0.5187], ["O", 0.9144, 0.2492, 0.7467], ["O", 0.3564, 0.1972, 0.9194], ["Sr", 0.8613, 0.5681, 0.1233], ["O", 0.0104, 0.1577, 0.0579], ["Sr", 0.0371, 0.5455, 0.3441], ["O", 0.6816, 0.1837, 0.8638], ["O", 0.2927, 0.8462, 0.7204], ["Al", 0.0069, 0.0196, 0.089], ["O", 0.5135, 0.485, 0.5635], ["Sr", 0.6783, 0.2278, 0.2454], ["O", 0.2131, 0.6379, 0.6273], ["O", 0.808, 0.0163, 0.5368], ["O", 0.3998, 0.4803, 0.1373], ["O", 0.555, 0.0909, 0.5833], ["O", 0.8105, 0.9986, 0.761], ["Sr", 0.5966, 0.828, 0.1495], ["Al", 0.1729, 0.3552, 0.461], ["Sr", 0.5703, 0.6861, 0.6294], ["Al", 0.4786, 0.7403, 0.3909], ["O", 0.3047, 0.3907, 0.4212], ["Al", 0.6528, 0.682, 0.9539], ["O", 0.0108, 0.966, 0.9564], ["O", 0.6692, 0.4249, 0.2578], ["Sr", 0.8527, 0.6762, 0.7237], ["O", 0.1763, 0.0853, 0.6989], ["O", 0.0921, 0.3304, 0.3439], ["Sr", 0.2839, 0.5892, 0.4424], ["Sr", 0.2207, 0.3851, 0.1826], ["Al", 0.647, 0.451, 0.5879], ["O", 0.4387, 0.8329, 0.2899], ["O", 0.5325, 0.1198, 0.0399], ["Sr", 0.7842, 0.6812, 0.4473], ["O", 0.1151, 0.8758, 0.5251], ["O", 0.9857, 0.1335, 0.3783]]}, "structure_after_r2scan": {"lattice_angstrom": [[12.643, -0.053, 0.147], [-0.053, 12.479, 0.184], [0.147, 0.184, 11.798]], "sites_fractional": [["O", 0.4518, 0.6258, 0.3399], ["O", 0.6323, 0.3418, 0.6982], ["O", 0.2516, 0.6984, 0.9975], ["Sr", 0.5278, 0.4545, 0.3702], ["O", 0.691, 0.9257, 0.0421], ["Sr", 0.6358, 0.9429, 0.8418], ["Sr", 0.8594, 0.8479, 0.9686], ["Sr", 0.4161, 0.2022, 0.4411], ["Sr", 0.4134, 0.568, 0.919], ["Sr", 0.4081, 0.0214, 0.2183], ["Sr", 0.0241, 0.3569, 0.8391], ["O", 0.909, 0.2713, 0.516], ["O", 0.8963, 0.7857, 0.6323], ["O", 0.1514, 0.2397, 0.5349], ["O", 0.4276, 0.7002, 0.7588], ["Sr", 0.6371, 0.9641, 0.4784], ["Al", 0.7485, 0.0118, 0.1357], ["Sr", 0.3667, 0.4288, 0.6483], ["O", 0.0903, 0.6936, 0.5415], ["Sr", 0.9055, 0.9628, 0.3467], ["O", 0.8958, 0.4398, 0.9693], ["Al", 0.7883, 0.4304, 0.3618], ["Al", 0.8162, 0.9051, 0.6542], ["Sr", 0.7417, 0.2047, 0.6097], ["O", 0.7486, 0.5432, 0.6533], ["O", 0.6121, 0.7702, 0.422], ["O", 0.1949, 0.3082, 0.7611], ["Sr", 0.3673, 0.6855, 0.166], ["Al", 0.6346, 0.1745, 0.9934], ["Sr", 0.1927, 0.1262, 0.0358], ["O", 0.3215, 0.0323, 0.4158], ["O", 0.8608, 0.3263, 0.292], ["Al", 0.1208, 0.5804, 0.6268], ["O", 0.514, 0.7366, 0.0114], ["O", 0.9322, 0.7695, 0.3944], ["O", 0.7108, 0.6683, 0.0896], ["Sr", 0.1127, 0.5716, 0.9632], ["O", 0.204, 0.7119, 0.2876], ["Al", 0.2762, 0.3157, 0.8807], ["O", 0.2814, 0.2007, 0.1931], ["O", 0.9692, 0.6944, 0.9746], ["Al", 0.9963, 0.7956, 0.5227], ["O", 0.7068, 0.3871, 0.4799], ["O", 0.06, 0.5161, 0.1571], ["O", 0.3289, 0.9821, 0.0329], ["Sr", 0.7272, 0.3897, 0.8623], ["Sr", 0.9963, 0.1034, 0.5764], ["Al", 0.9574, 0.266, 0.3793], ["Al", 0.3303, 0.7258, 0.6604], ["O", 0.6823, 0.8648, 0.6534], ["O", 0.8718, 0.5297, 0.4078], ["O", 0.0356, 0.5409, 0.7397], ["Sr", 0.5069, 0.2045, 0.7479], ["O", 0.718, 0.7542, 0.8594], ["Sr", 0.5974, 0.4913, 0.1017], ["Sr", 0.4334, 0.2894, 0.099], ["O", 0.6195, 0.311, 0.0231], ["O", 0.745, 0.1419, 0.0765], ["Sr", 0.2276, 0.8593, 0.4206], ["Sr", 0.0899, 0.9134, 0.7655], ["O", 0.6997, 0.007, 0.2757], ["O", 0.1831, 0.3509, 0.9891], ["Sr", 0.3538, 0.0064, 0.6351], ["Sr", 0.8638, 0.1254, 0.8893], ["Sr", 0.3644, 0.8303, 0.8992], ["Al", 0.2148, 0.2073, 0.6631], ["Sr", 0.9804, 0.3327, 0.1218], ["O", 0.8813, 0.968, 0.1369], ["O", 0.3805, 0.7582, 0.5175], ["O", 0.5154, 0.2769, 0.2824], ["O", 0.1006, 0.9917, 0.1922], ["Sr", 0.9115, 0.4358, 0.595], ["O", 0.3814, 0.3996, 0.8438], ["Al", 0.4096, 0.0691, 0.9491], ["O", 0.6133, 0.5602, 0.9052], ["Sr", 0.1661, 0.1238, 0.3352], ["O", 0.4505, 0.0087, 0.8239], ["O", 0.3509, 0.2161, 0.6348], ["Sr", 0.1266, 0.8086, 0.1039], ["O", 0.1102, 0.4792, 0.5215], ["O", 0.8766, 0.2765, 0.7595], ["O", 0.3418, 0.1918, 0.9182], ["Sr", 0.8724, 0.5729, 0.1097], ["O", 0.9998, 0.1569, 0.0404], ["Sr", 0.0395, 0.604, 0.3443], ["O", 0.6707, 0.1442, 0.8541], ["O", 0.2619, 0.8389, 0.7077], ["Al", 0.0035, 0.0216, 0.0905], ["O", 0.5321, 0.5104, 0.5708], ["Sr", 0.6903, 0.2344, 0.2473], ["O", 0.2582, 0.6006, 0.6476], ["O", 0.8233, 0.004, 0.5419], ["O", 0.4013, 0.4877, 0.1214], ["O", 0.556, 0.117, 0.5638], ["O", 0.8656, 0.9618, 0.7788], ["Sr", 0.6184, 0.8074, 0.1917], ["Al", 0.1613, 0.3617, 0.4588], ["Sr", 0.6035, 0.6825, 0.6961], ["Al", 0.477, 0.7505, 0.4001], ["O", 0.2935, 0.3986, 0.4201], ["Al", 0.6401, 0.6874, 0.9635], ["O", 0.0425, 0.9463, 0.9705], ["O", 0.6994, 0.4649, 0.2586], ["Sr", 0.8727, 0.6427, 0.7958], ["O", 0.1668, 0.0793, 0.7025], ["O", 0.0825, 0.3324, 0.3392], ["Sr", 0.286, 0.5956, 0.4322], ["Sr", 0.2282, 0.404, 0.1915], ["Al", 0.6514, 0.4485, 0.6032], ["O", 0.442, 0.8415, 0.2872], ["O", 0.5134, 0.1111, 0.0371], ["Sr", 0.7756, 0.6836, 0.4761], ["O", 0.0592, 0.921, 0.5163], ["O", 0.9802, 0.1323, 0.3608]]}, "run_times": ["r²SCAN and HSE06 on the channel's crystal in our DFT code (4 atoms): 11 s on 16 vCPUs (Intel Xeon).", "melt and quench of the insulator on the channel with PET-MAD, 10 runs (291 atoms): 1,224 to 3,970 s each on 16 vCPUs (AMD EPYC).", "r²SCAN relaxation of the stack in our DFT code, 10 runs (381 atoms): 335 to 844 s each on 16 vCPUs (AMD EPYC, Intel Xeon).", "melt, quench and vibrations of the glass with PET-MAD, on its energy's gradient, 6 runs (114 atoms): 4,224 to 4,443 s each on 4 vCPUs (AMD EPYC).", "r²SCAN relaxation of the glass in our DFT code, 6 runs (114 atoms): 127 to 540 s each on 16 vCPUs (AMD EPYC, Intel Xeon).", "levels of the glass in our DFT code, once with HSE06 and twice with dielectric-dependent PBE0, 6 runs (114 atoms): 255 to 593 s each on 16 vCPUs (AMD EPYC, Intel Xeon)."]}